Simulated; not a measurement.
{"formula": "FeGeO", "space_group": "Amm2", "property": "band gap", "method": {"name": "HSE06, without phonons or spin–orbit coupling", "program": "our DFT code", "known_error": "In our tests HSE06 left no gap in two magnets that are measured to have one of about 1 eV or more."}, "notes": ["The calculation keeps the crystal's symmetry, so it could miss a gap that needs orbitals or charges to order, or atoms to pair.", "The remaining notes are on the crystal's structure and ground state.", "Without a U, r²SCAN can turn an insulating oxide or halide with moments into a metal.", "r²SCAN can give a metal moments that are too large, or that the real one lacks, and can choose the wrong order."], "caution": "The crystal's structure or ground state is in some doubt; see the notes after the results.", "values": {"band_gap_eV": 0.0}, "structure": {"cell": {"a": 10.194, "b": 2.859, "c": 5.404}, "sites": [["Fe", "4c", 0.1963, 0, 0], ["Ge", "2a", 0, 0, 0.3315], ["Ge", "2b", 0.5, 0, 0.7006], ["O", "4c", 0.2894, 0, 0.6921]], "relaxed_in": "r²SCAN", "starting_structure": "a calculated one from the Alexandria database"}, "ground_state": {"method": "r²SCAN", "program": "our DFT code", "energy_above_hull_meV_per_atom": 300, "band_gap_eV": 0.0, "magnetic_order": "antiferromagnetic"}, "repeats": [{"of": "relaxation and ground state", "report": ["VASP relaxed FeGeO again in r²SCAN, from our DFT code's structure but with its own starting spins, with VASP's own PAW files and energies of the elements. Our DFT code's values are in brackets.", "It has space group Amm2, with a = 10.191 Å (10.194 Å), b = 2.863 Å (2.859 Å), c = 5.395 Å (5.404 Å), and no atom shifted by more than 0.184 Å within the cell.", "Formation energy: −0.673 eV per atom (−0.664).", "Volume: 13.12 Å³ per atom (13.13).", "Gap in HSE06: 0.00 eV (0.00).", "Gap in r²SCAN: 0.00 eV (0.00).", "Net moment: 0.00 μB per formula unit (0.00).", "Largest site moment: 3.16 μB (3.15).", "Magnetism: antiferromagnetic, with no net moment. Spins are parallel out to 2.86 Å, and opposed in all of the Fe–Fe pairs at 3.05 Å and in all at 4.00 Å. The spins form alternating (101) layers, 2.4 Å apart. The moments within atomic spheres, whose radii are about 0.4 of each atom's shortest bond and so grow with it, are Fe ±3.16, O ±0.04 μB.", "This is the lowest state found from 39 collinear starts. On one structure close to the final one, rougher runs with fewer k-points give the states these energies in meV per Fe, by the share of Fe–Fe pairs that are opposed: this order (none at 2.86 Å, all at 3.05 Å, all at 4.00 Å and all at 6.19 Å), −93; none at 2.86 Å, all at 3.05 Å, all at 4.00 Å and none at 6.19 Å, −92; parallel, 0; none at 2.86 Å, all at 3.05 Å, none at 4.00 Å and none at 6.19 Å, +19.8; all at 2.86 Å, half at 3.05 Å, all at 4.00 Å and none at 6.19 Å, +33. With each relaxed and with the full k-points, this state lies 84 meV per Fe below parallel spins. The list leaves out further states, from +35 up."], "run_times": {"this_calculation": ["The learned potential PET-OMat, finite-difference Hessian to precondition DFT's relaxation, 19 runs: from 9 s to 18 s (both of those: 24 atoms) on 4 vCPUs, summing to 4.2 min."]}}], "notes_on_the_results": {"notes": ["The remaining notes are on the crystal's structure and ground state.", "Against the structure on which the magnetic orders were first compared, the lowest one's relaxation strains the crystal by up to 3.9% and shifts atoms by up to 0.09 Å."]}, "run_times": {"this_property": ["Our DFT code, HSE06 single point with band energies (12 atoms, 135 k-points, bands at 9 k-points, spin-polarised): 13 min on 16 vCPUs (AMD EPYC).", "Our DFT code, PBEsol+U single point, 2 runs (12 atoms, 20 k-points, spin-polarised): 13 to 14 s each on 4 vCPUs (AMD EPYC).", "Our DFT code, PBEsol+U search for the lowest filling of the orbitals (12 atoms, 20 k-points, spin-polarised, light settings): 1.7 min on 4 vCPUs (AMD EPYC).", "Our DFT code, HSE06 single point with band energies, with its SCF unconverged, 2 runs (12 atoms, 135 k-points, bands at 9 k-points, spin-polarised): 3.3 to 6.0 min each on 16 vCPUs (AMD EPYC).", "Together these used 6.1 vCPU-hours."]}}